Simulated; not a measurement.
{"formula": "BiCuO2", "space_group": "P6_3/mmc", "property": "spin–orbit splittings at the band edges", "method": {"name": "r²SCAN with spin–orbit coupling", "program": "dft", "known_error": "In our tests on 11 semiconductors with no atom heavier than tellurium, r²SCAN's split-off energies were typically 5% under the measured ones (in Carrier and Wei, arXiv:cond-mat/0403409), while its gaps are usually too narrow, and its spin splittings have had only one test against measurement (Sakano et al., arXiv:1205.3005)."}, "notes": ["The bands, and so the gap, were made self-consistent with spin–orbit coupling, with no atom moved.", "The crystal has an inversion, which with time reversal keeps every level twofold, so no band's spins are split.", "The remaining notes are on the crystal's structure and ground state.", "r²SCAN binds monovalent Cu in oxides too weakly against divalent Cu and the metal, by about 0.1 eV for each Cu atom in our test against measurement. So it makes Cu₂O unstable against CuO and Cu, though the real one is stable.", "r²SCAN puts Cu's and Ag's filled d levels too high, so such a compound's gap is typically 0.8 to 1.5 eV too narrow, and can close.", "With spin–orbit coupling a gap in r²SCAN is usually too narrow, so it needn't be nearer the real one than the gap without."], "caution": "Some of these results are doubtful; see the notes after them.", "values": {"r²SCAN_gap_without_the_coupling_eV": 0.61, "r²SCAN_gap_with_the_coupling_eV": 0.24, "valence_top_at": "K", "conduction_bottom_at": "Γ", "valence_spin_splitting_meV": 0, "valence_spin_splitting_coefficient_α_eV_Å": 0, "conduction_spin_splitting_meV": 0, "conduction_spin_splitting_coefficient_α_eV_Å": 0}, "structure": {"cell": {"a": 3.721, "c": 11.479}, "sites": [["Bi", "2a", 0, 0, 0], ["Cu", "2c", "1/3", "2/3", 0.25], ["O", "4f", "1/3", "2/3", 0.0931]], "relaxed_in": "r²SCAN", "starting_structure": "a calculated one from the Alexandria database"}, "ground_state": {"method": "r²SCAN", "program": "dft", "energy_above_hull_meV_per_atom": 142, "magnetic_order": "none"}, "notes_on_the_results": {"notes": ["In so narrow a gap the coupling may have inverted the bands, which this calculation doesn't check.", "Without the coupling, neither edge is a threefold level that lies clear of the other bands, so no split-off energy is given.", "The remaining notes are on the crystal's structure and ground state.", "Another structure of this formula, one from the Materials Project in space group P2_1/m, lies 92 meV per atom below the crystal."]}, "run_times": {"this_property": ["r²SCAN+SOC single point with band energies (8 atoms, 147 k-points, with a search for the band edges over many further k-points): 6 s on 16 vCPUs (AMD EPYC)."]}}